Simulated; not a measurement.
{"material": "IrO₂ on 6H-SiC(000-1)", "family": "contacts to silicon carbide", "design": {"semiconductor": "6H-SiC", "face": "(000-1)", "contact": "IrO2"}, "name": "IrO₂ on 6H-SiC(000-1)", "semiconductor": "6H-SiC", "semiconductor_face": "(000-1)", "contact": "IrO2", "contact_structure": "rutile type", "contact_space_group": "P4_2/mnm", "spin": "none, so any magnetic order is left out", "terminating_element": null, "segregated_element": null, "method": "Periodic cells of alternating semiconductor and contact, each with two interfaces and its own orientation of the contact, which takes the strain. The learned potential PET-MAD chose each cell's endings and arrangement. Our DFT code then relaxed all but the semiconductor's middle in r²SCAN (PAW, 480 eV). A barrier joins r²SCAN's Fermi level to the bulk's HSE06 band edges through the electrostatic potential in that middle, with spin–orbit coupling in the valence edge. It is the named face's, and the interface energy is the mean of that face's and the opposite one's. The interface energy is against the bulk semiconductor and the strained contact, whose strain energy is the learned potential's, at the chemical potentials given, which are in the middle of any range that is left free, and against the pure element for any added atoms. That with no reservoir has each cell at the potentials that favour it least, of those that the two crystals allow. A relaxation has settled once its forces are under 0.12 eV/Å and the next step promises under 0.03 eV, or once they are under 0.35 eV/Å and two steps have gained under 0.03 eV.", "check_against_measurements": {"summary": "This method failed its comparison with measurements on such contacts. Against 8 published barriers of cleanly laid or reacted contacts on bare 6H-SiC, it was 0.39 eV off (root mean square), and 0.18 eV too high on average. Seven more, on oxygen-covered 3C-SiC, were 0.71 eV too low. Over all 15, the difference between two contacts was 0.51 eV off, which is worse than the 0.41 eV of predicting none, and had the right sign in only 12 of 23 pairs that differ by 0.2 eV or more. Most compounds, and interface energies, are unchecked. The calculated gaps are 0.11 to 0.14 eV under the measured ones in Hara's thesis (Kyoto University). So these values are this method's, and aren't known to be a real contact's.", "properties": {}}, "notes": ["on this polar face the barrier is rough, as the potential's slope in the semiconductor's middle is followed in a straight line to the face", "every interface is clean and at 0 K; the search lets the outer 3 to 4 Å of each crystal mix, which for a reactive metal can take up most or all of the contact, as that may be only 11 Å thick", "the search is short and can miss the lowest arrangement, and the barriers have no image lowering or band bending", "the k-mesh is shifted to leave out the zone's centre, so states at a band's very edge aren't sampled; a negative barrier means that the Fermi level lies in the band, and its size is rough", "VASP supplied the band edges' small steps from the k-mesh to the true extrema, and the spin–orbit shift", "the search could add or remove outer atoms, so the element that meets the contact needn't be the one that usually ends this face"], "caution": "Some of these results are doubtful; see the notes after them.", "electron_barrier_eV": 1.98, "hole_barrier_eV": 0.93, "hse06_band_gap_eV": 2.91, "interface_energy_J_per_m2": -2.69, "interface_energy_with_no_reservoir_J_per_m2": -1.31, "values_are": "means over the cells", "cells_without_a_result": 0, "barrier_standard_error_eV": 0.33, "barrier_standard_error_is": "from these cells' scatter", "chemical_potentials_against_the_elements_eV": {"Si": -0.36, "C": -0.36, "Ir": -1.42, "O": -0.71}, "cells": [{"contact_face": "(100)", "contact_strains_percent": [6.4, -5.0], "area_angstrom2": 57.4, "formula": "C56Ir24O58Si65", "electron_barrier_eV": 1.66, "hole_barrier_eV": 1.25, "interface_energy_J_per_m2": -3.14, "rough_electron_barrier_at_the_opposite_face_eV": 0.6, "k_mesh": [6, 4, 1], "largest_force_eV_per_angstrom": 0.853, "relaxation_settled": false, "thickest_mixed_layer_angstrom": 2.3, "contact_atoms": 82, "contact_atoms_over_3.6_angstrom_from_the_semiconductors": 46, "structure_from_the_learned_potential": {"lattice_angstrom": [[4.615, 2.664, 0.0], [-7.692, 7.993, 0.0], [0.476, -0.289, 37.718]], "species": ["O", "O", "O", "O", "O", "O", "O", "O", "Si", "Ir", "Ir", "Ir", "Ir", "Si", "O", "O", "O", "O", "O", "O", "O", "O", "Si", "Si", "Si", "Si", "Si", "Si", "Si", "C", "C", "C", "C", "C", "C", "C", "Si", "Si", "Si", "Si", "Si", "Si", "Si", "C", "C", "C", "C", "C", "C", "C", "Si", "Si", "Si", "Si", "Si", "Si", "Si", "C", "C", "C", "C", "C", "C", "C", "Si", "Si", "Si", "Si", "Si", "Si", "Si", "C", "C", "C", "C", "C", "C", "C", "Si", "Si", "Si", "Si", "Si", "Si", "Si", "C", "C", "C", "C", "C", "C", "C", "Si", "Si", "Si", "Si", "Si", "Si", "Si", "C", "C", "C", "C", "C", "C", "C", "Si", "Si", "Si", "Si", "Si", "Si", "Si", "C", "C", "C", "C", "C", "C", "C", "Si", "Si", "Si", "Si", "Si", "Si", "Si", "C", "C", "C", "C", "C", "C", "C", "O", "Si", "Si", "Si", "Si", "Si", "Si", "O", "O", "O", "O", "O", "O", "O", "O", "Si", "Ir", "O", "O", "Ir", "O", "O", "Ir", "O", "Ir", "O", "O", "O", "O", "Ir", "Ir", "Ir", "Ir", "O", "O", "O", "O", "O", "O", "O", "O", "Ir", "Ir", "Ir", "Ir", "O", "O", "O", "O", "O", "O", "O", "O", "Ir", "Ir", "Ir", "Ir", "O", "O", "O", "O", "O", "O", "O", "O", "Ir", "Ir", "Ir", "Ir"], "cartesian_positions_angstrom": [[-1.767, 8.282, -15.102], [-3.476, 4.184, -14.8], [2.724, 1.736, -14.912], [-0.483, 2.6, -14.532], [1.603, 4.201, -14.306], [-1.268, 5.644, -14.18], [-7.016, 8.2, -14.19], [-4.064, 7.164, -14.031], [-0.346, 1.246, -13.458], [-0.079, 4.248, -13.356], [-6.132, 6.514, -13.394], [-3.062, 5.424, -13.291], [2.424, 2.789, -13.209], [-3.404, 8.231, -12.877], [-4.899, 5.126, -12.25], [-1.808, 4.174, -12.149], [0.252, 1.879, -12.066], [-4.388, 9.301, -11.999], [0.43, 5.472, -11.884], [-3.052, 6.982, -11.851], [-6.203, 7.517, -11.743], [2.369, 3.841, -11.092], [-0.095, 7.19, -10.638], [1.087, 4.748, -10.594], [-1.64, 4.387, -10.479], [0.176, 1.777, -10.402], [-4.462, 9.579, -10.313], [-6.107, 7.134, -10.212], [-3.056, 7.014, -10.189], [3.304, 3.403, -9.957], [-0.084, 3.54, -9.82], [-1.5, 6.165, -9.818], [-3.17, 3.659, -9.772], [-4.621, 6.195, -9.689], [-2.98, 8.785, -9.659], [-6.055, 8.926, -9.654], [3.056, 3.563, -7.947], [-0.019, 3.566, -7.91], [-3.102, 3.584, -7.899], [-1.508, 6.204, -7.886], [-4.612, 6.193, -7.818], [1.559, 0.91, -7.805], [-3.061, 8.855, -7.789], [-1.553, 2.665, -7.315], [4.598, 2.678, -7.278], [1.533, 2.697, -7.274], [0.009, 5.325, -7.262], [-3.054, 5.335, -7.239], [-1.524, 7.967, -7.212], [-4.614, 7.982, -7.205], [-4.615, 7.99, -5.322], [-3.064, 5.329, -5.343], [-1.53, 7.983, -5.326], [-1.543, 2.662, -5.377], [0.003, 5.327, -5.358], [-0.011, 0.009, -5.352], [1.536, 2.682, -5.358], [1.532, 0.897, -4.732], [-4.608, 6.212, -4.712], [-3.073, 8.887, -4.721], [-3.074, 3.549, -4.732], [-1.531, 6.211, -4.713], [3.072, 3.559, -4.73], [-0.008, 3.551, -4.736], [1.538, 0.888, -2.831], [-4.615, 6.217, -2.831], [-3.077, 8.882, -2.831], [-3.077, 3.553, -2.831], [-1.538, 6.217, -2.831], [3.077, 3.553, -2.831], [0.0, 3.553, -2.831], [0.0, 1.776, -2.204], [-6.153, 7.105, -2.204], [-4.615, 9.77, -2.204], [0.0, 7.105, -2.204], [-3.077, 7.105, -2.204], [1.538, 4.441, -2.204], [-1.538, 4.441, -2.204], [0.0, 1.776, -0.317], [-6.153, 7.105, -0.317], [-4.615, 9.77, -0.317], [0.0, 7.105, -0.317], [-3.077, 7.105, -0.317], [1.538, 4.441, -0.317], [-1.538, 4.441, -0.317], [-4.615, 7.993, 0.307], [-3.077, 5.329, 0.307], [-1.538, 7.993, 0.307], [-1.538, 2.664, 0.307], [0.0, 5.329, 0.307], [0.0, 0.0, 0.307], [1.538, 2.664, 0.307], [-4.615, 7.993, 2.2], [-3.077, 5.329, 2.2], [-1.538, 7.993, 2.2], [-1.538, 2.664, 2.2], [0.0, 5.329, 2.2], [0.0, 0.0, 2.2], [1.538, 2.664, 2.2], [0.0, 1.776, 2.831], [-6.153, 7.105, 2.831], [-4.615, 9.77, 2.831], [0.0, 7.105, 2.831], [-3.077, 7.105, 2.831], [1.538, 4.441, 2.831], [-1.538, 4.441, 2.831], [-0.006, 1.772, 4.73], [-6.171, 7.09, 4.725], [-4.632, 9.766, 4.739], [0.021, 7.117, 4.705], [-3.086, 7.098, 4.719], [1.547, 4.449, 4.73], [-1.517, 4.441, 4.697], [1.518, 0.866, 5.366], [-4.634, 6.216, 5.357], [-3.103, 8.866, 5.361], [-3.046, 3.575, 5.348], [-1.508, 6.218, 5.27], [3.071, 3.556, 5.389], [0.007, 3.554, 5.341], [-1.463, 6.23, 7.115], [0.013, 3.567, 7.226], [-3.008, 3.577, 7.24], [-6.202, 8.831, 7.259], [-3.12, 8.808, 7.255], [-4.693, 6.196, 7.267], [3.058, 3.561, 7.3], [-3.037, 5.416, 7.733], [0.089, 5.348, 7.824], [1.491, 2.614, 7.85], [-1.595, 7.917, 7.869], [-3.133, 10.591, 7.91], [-4.685, 7.957, 7.942], [-1.488, 2.707, 7.954], [-2.79, 5.837, 9.117], [1.429, 2.644, 9.714], [0.398, 5.424, 9.697], [-3.207, 10.344, 9.773], [-1.91, 7.265, 9.762], [-4.73, 8.036, 9.858], [-1.453, 2.931, 9.922], [1.723, 4.213, 9.972], [-0.293, 6.981, 9.983], [2.869, 1.851, 10.104], [-3.022, 8.585, 10.09], [-0.679, 4.385, 10.286], [-2.898, 3.697, 10.297], [-6.353, 8.124, 10.371], [-4.687, 6.592, 10.581], [-3.515, 5.391, 10.764], [-0.058, 1.619, 11.129], [-2.31, 6.468, 11.186], [-3.791, 4.841, 12.297], [-1.435, 2.466, 13.151], [-4.539, 9.325, 13.479], [0.278, 3.035, 13.3], [0.972, 6.199, 13.555], [-1.274, 7.959, 13.623], [-3.02, 8.411, 13.894], [-6.852, 7.657, 14.083], [-3.684, 6.634, 14.307], [2.465, 3.761, 14.183], [-0.59, 5.315, 14.278], [-2.544, 5.151, 15.145], [0.609, 3.889, 15.068], [-5.568, 6.485, 15.178], [3.661, 2.42, 15.125], [-4.313, 5.088, 16.055], [-1.29, 3.736, 15.93], [-2.709, 9.254, 16.26], [1.765, 2.397, 15.933], [-2.004, 6.433, 16.575], [1.027, 5.018, 16.643], [-5.065, 7.771, 16.571], [-0.503, 1.069, 16.538], [-3.239, 7.831, 17.474], [-0.179, 6.472, 17.456], [1.355, 1.182, 17.402], [-1.725, 2.492, 17.406], [-2.942, 3.89, 18.281], [0.118, 2.601, 18.23], [-1.399, 7.898, 18.295], [-4.497, 9.267, 18.261], [-3.709, 6.544, 18.863], [-0.659, 5.232, 18.886], [-6.776, 7.958, 18.857], [2.433, 3.938, 18.853], [-2.496, 5.121, 19.717], [0.572, 3.807, 19.696], [-5.546, 6.496, 19.686], [3.664, 2.518, 19.675], [-4.33, 5.011, 20.532], [-1.263, 3.699, 20.593], [-2.788, 9.075, 20.451], [1.804, 2.4, 20.474], [-2.056, 6.374, 21.141], [1.009, 5.04, 21.151], [-5.053, 7.755, 21.1], [-0.508, 1.047, 21.152], [-3.201, 7.895, 21.91], [-0.209, 6.467, 21.994], [1.429, 1.145, 21.894], [-1.817, 2.45, 22.025]]}, "structure_relaxed_in_r2scan": {"lattice_angstrom": [[4.615, 2.664, 0.0], [-7.692, 7.993, 0.0], [0.489, -0.373, 37.651]], "species": ["O", "O", "O", "O", "O", "O", "O", "O", "Si", "Ir", "Ir", "Ir", "Ir", "Si", "O", "O", "O", "O", "O", "O", "O", "O", "Si", "Si", "Si", "Si", "Si", "Si", "Si", "C", "C", "C", "C", "C", "C", "C", "Si", "Si", "Si", "Si", "Si", "Si", "Si", "C", "C", "C", "C", "C", "C", "C", "Si", "Si", "Si", "Si", "Si", "Si", "Si", "C", "C", "C", "C", "C", "C", "C", "Si", "Si", "Si", "Si", "Si", "Si", "Si", "C", "C", "C", "C", "C", "C", "C", "Si", "Si", "Si", "Si", "Si", "Si", "Si", "C", "C", "C", "C", "C", "C", "C", "Si", "Si", "Si", "Si", "Si", "Si", "Si", "C", "C", "C", "C", "C", "C", "C", "Si", "Si", "Si", "Si", "Si", "Si", "Si", "C", "C", "C", "C", "C", "C", "C", "Si", "Si", "Si", "Si", "Si", "Si", "Si", "C", "C", "C", "C", "C", "C", "C", "O", "Si", "Si", "Si", "Si", "Si", "Si", "O", "O", "O", "O", "O", "O", "O", "O", "Si", "Ir", "O", "O", "Ir", "O", "O", "Ir", "O", "Ir", "O", "O", "O", "O", "Ir", "Ir", "Ir", "Ir", "O", "O", "O", "O", "O", "O", "O", "O", "Ir", "Ir", "Ir", "Ir", "O", "O", "O", "O", "O", "O", "O", "O", "Ir", "Ir", "Ir", "Ir", "O", "O", "O", "O", "O", "O", "O", "O", "Ir", "Ir", "Ir", "Ir"], "cartesian_positions_angstrom": [[-1.708, 8.274, -15.107], [-3.426, 4.163, -14.796], [2.78, 1.741, -14.892], [-0.458, 2.606, -14.525], [1.609, 4.198, -14.298], [-1.227, 5.633, -14.191], [-6.948, 8.237, -14.188], [-4.02, 7.157, -14.044], [-0.314, 1.254, -13.472], [-0.098, 4.242, -13.311], [-6.135, 6.521, -13.404], [-3.044, 5.414, -13.284], [2.476, 2.799, -13.186], [-3.399, 8.229, -12.9], [-4.888, 5.143, -12.281], [-1.814, 4.146, -12.126], [0.284, 1.966, -12.1], [-4.396, 9.275, -12.012], [0.378, 5.504, -11.824], [-3.039, 6.997, -11.853], [-6.224, 7.534, -11.749], [2.36, 3.842, -11.126], [-0.093, 7.133, -10.683], [1.09, 4.743, -10.568], [-1.643, 4.382, -10.461], [0.19, 1.791, -10.429], [-4.461, 9.566, -10.33], [-6.109, 7.126, -10.225], [-3.064, 7.008, -10.198], [3.312, 3.401, -10.004], [-0.078, 3.534, -9.808], [-1.516, 6.157, -9.81], [-3.155, 3.639, -9.744], [-4.623, 6.175, -9.707], [-2.982, 8.78, -9.657], [-6.058, 8.924, -9.662], [3.062, 3.562, -7.947], [-0.019, 3.562, -7.907], [-3.102, 3.582, -7.886], [-1.513, 6.202, -7.893], [-4.613, 6.186, -7.839], [1.56, 0.911, -7.816], [-3.061, 8.851, -7.8], [-1.553, 2.662, -7.3], [4.605, 2.673, -7.277], [1.534, 2.696, -7.268], [0.004, 5.322, -7.253], [-3.058, 5.334, -7.231], [-1.524, 7.966, -7.213], [-4.614, 7.978, -7.21], [-4.616, 7.987, -5.33], [-3.069, 5.328, -5.345], [-1.532, 7.982, -5.332], [-1.543, 2.661, -5.374], [-0.001, 5.326, -5.356], [-0.009, 0.007, -5.357], [1.538, 2.681, -5.359], [1.533, 0.896, -4.732], [-4.612, 6.212, -4.712], [-3.074, 8.886, -4.723], [-3.075, 3.548, -4.73], [-1.534, 6.211, -4.713], [3.075, 3.557, -4.729], [-0.006, 3.55, -4.733], [1.538, 0.888, -2.831], [-4.615, 6.217, -2.831], [-3.077, 8.882, -2.831], [-3.077, 3.553, -2.831], [-1.538, 6.217, -2.831], [3.077, 3.553, -2.831], [0.0, 3.553, -2.831], [0.0, 1.776, -2.204], [-6.153, 7.105, -2.204], [-4.615, 9.77, -2.204], [0.0, 7.105, -2.204], [-3.077, 7.105, -2.204], [1.538, 4.441, -2.204], [-1.538, 4.441, -2.204], [0.0, 1.776, -0.317], [-6.153, 7.105, -0.317], [-4.615, 9.77, -0.317], [0.0, 7.105, -0.317], [-3.077, 7.105, -0.317], [1.538, 4.441, -0.317], [-1.538, 4.441, -0.317], [-4.615, 7.993, 0.307], [-3.077, 5.329, 0.307], [-1.538, 7.993, 0.307], [-1.538, 2.664, 0.307], [0.0, 5.329, 0.307], [0.0, 0.0, 0.307], [1.538, 2.664, 0.307], [-4.615, 7.993, 2.2], [-3.077, 5.329, 2.2], [-1.538, 7.993, 2.2], [-1.538, 2.664, 2.2], [0.0, 5.329, 2.2], [0.0, 0.0, 2.2], [1.538, 2.664, 2.2], [0.0, 1.776, 2.831], [-6.153, 7.105, 2.831], [-4.615, 9.77, 2.831], [0.0, 7.105, 2.831], [-3.077, 7.105, 2.831], [1.538, 4.441, 2.831], [-1.538, 4.441, 2.831], [-0.009, 1.773, 4.736], [-6.172, 7.089, 4.727], [-4.636, 9.766, 4.743], [0.012, 7.114, 4.708], [-3.09, 7.095, 4.722], [1.542, 4.448, 4.733], [-1.522, 4.438, 4.703], [1.515, 0.867, 5.362], [-4.637, 6.212, 5.356], [-3.104, 8.863, 5.354], [-3.054, 3.574, 5.342], [-1.515, 6.213, 5.276], [3.065, 3.557, 5.388], [0.003, 3.554, 5.344], [-1.462, 6.226, 7.124], [0.006, 3.565, 7.24], [-3.01, 3.569, 7.241], [-6.206, 8.833, 7.261], [-3.126, 8.805, 7.252], [-4.713, 6.193, 7.266], [3.058, 3.559, 7.309], [-3.052, 5.415, 7.708], [0.085, 5.348, 7.828], [1.487, 2.613, 7.867], [-1.606, 7.909, 7.882], [-3.13, 10.588, 7.897], [-4.692, 7.954, 7.933], [-1.495, 2.702, 7.955], [-2.835, 5.857, 9.083], [1.454, 2.663, 9.735], [0.38, 5.428, 9.7], [-3.19, 10.346, 9.743], [-1.932, 7.259, 9.766], [-4.724, 8.039, 9.837], [-1.452, 2.909, 9.93], [1.731, 4.243, 9.995], [-0.316, 6.985, 10.008], [2.899, 1.862, 10.103], [-3.012, 8.584, 10.09], [-0.676, 4.374, 10.294], [-2.904, 3.693, 10.323], [-6.348, 8.153, 10.348], [-4.698, 6.603, 10.575], [-3.548, 5.38, 10.751], [-0.019, 1.601, 11.149], [-2.328, 6.447, 11.202], [-3.908, 4.866, 12.302], [-1.49, 2.458, 13.026], [-4.511, 9.53, 13.238], [0.339, 2.732, 13.404], [0.983, 6.12, 13.438], [-1.465, 7.754, 13.917], [-3.225, 8.3, 13.642], [-6.792, 7.435, 14.003], [-3.676, 6.505, 14.264], [2.589, 3.829, 14.315], [-0.496, 5.162, 14.198], [-2.458, 5.066, 15.083], [0.69, 3.749, 15.045], [-5.453, 6.405, 15.165], [3.755, 2.32, 15.056], [-4.197, 5.044, 16.05], [-1.201, 3.656, 15.896], [-2.649, 9.147, 16.138], [1.872, 2.32, 15.9], [-1.917, 6.353, 16.534], [1.111, 4.959, 16.571], [-4.982, 7.716, 16.534], [-0.426, 0.967, 16.505], [-3.162, 7.758, 17.411], [-0.095, 6.397, 17.403], [1.447, 1.101, 17.35], [-1.646, 2.408, 17.344], [-2.867, 3.797, 18.225], [0.2, 2.505, 18.174], [-1.321, 7.816, 18.25], [-4.404, 9.182, 18.216], [-3.626, 6.465, 18.814], [-0.588, 5.141, 18.82], [-6.687, 7.872, 18.803], [2.508, 3.852, 18.791], [-2.423, 5.04, 19.656], [0.644, 3.734, 19.636], [-5.464, 6.424, 19.633], [3.749, 2.454, 19.621], [-4.264, 4.941, 20.466], [-1.195, 3.625, 20.536], [-2.7, 9.019, 20.408], [1.895, 2.352, 20.434], [-1.988, 6.307, 21.069], [1.076, 4.98, 21.081], [-4.968, 7.704, 21.049], [-0.42, 1.0, 21.076], [-3.117, 7.813, 21.844], [-0.148, 6.391, 21.917], [1.511, 1.085, 21.841], [-1.765, 2.37, 21.964]]}}, {"contact_face": "(101)", "contact_strains_percent": [2.8, -2.9], "area_angstrom2": 49.2, "formula": "C48Ir16O41Si53", "electron_barrier_eV": 2.31, "hole_barrier_eV": 0.6, "interface_energy_J_per_m2": -2.24, "rough_electron_barrier_at_the_opposite_face_eV": 1.23, "k_mesh": [6, 4, 1], "largest_force_eV_per_angstrom": 0.093, "relaxation_settled": true, "thickest_mixed_layer_angstrom": 1.7, "contact_atoms": 57, "contact_atoms_over_3.6_angstrom_from_the_semiconductors": 28, "structure_from_the_learned_potential": {"lattice_angstrom": [[4.615, 2.664, 0.0], [-4.615, 7.993, 0.0], [-2.019, -0.688, 34.124]], "species": ["O", "O", "O", "O", "Ir", "Ir", "Ir", "Ir", "O", "O", "Si", "O", "O", "O", "O", "O", "O", "O", "Si", "Si", "Si", "Si", "Si", "Si", "C", "C", "C", "C", "C", "C", "Si", "Si", "Si", "Si", "Si", "Si", "C", "C", "C", "C", "C", "C", "Si", "Si", "Si", "Si", "Si", "Si", "C", "C", "C", "C", "C", "C", "Si", "Si", "Si", "Si", "Si", "Si", "C", "C", "C", "C", "C", "C", "Si", "Si", "Si", "Si", "Si", "Si", "C", "C", "C", "C", "C", "C", "Si", "Si", "Si", "Si", "Si", "Si", "C", "C", "C", "C", "C", "C", "Si", "Si", "Si", "Si", "Si", "Si", "C", "C", "C", "C", "C", "C", "Si", "Si", "Si", "Si", "Si", "Si", "C", "C", "C", "C", "C", "C", "Si", "Si", "Si", "Si", "O", "O", "O", "O", "O", "O", "O", "O", "O", "Ir", "Ir", "Ir", "Ir", "O", "O", "O", "O", "O", "O", "O", "Ir", "Ir", "Ir", "Ir", "O", "O", "O", "O", "O", "O", "O", "O", "Ir", "Ir", "Ir", "Ir", "O", "O", "O", "O"], "cartesian_positions_angstrom": [[0.177, 2.913, -14.467], [2.258, 4.588, -14.42], [-0.029, 8.817, -14.411], [-2.18, 6.876, -14.107], [-0.097, 7.027, -13.782], [-1.445, 3.525, -13.709], [1.791, 2.91, -13.423], [-4.086, 7.725, -13.404], [-0.582, 5.211, -13.054], [1.707, 7.238, -12.86], [-1.966, 5.996, -12.546], [0.885, 1.46, -12.291], [3.429, 2.355, -12.21], [1.324, 4.068, -11.928], [-0.691, 7.398, -11.892], [-3.19, 6.892, -11.828], [-1.114, 2.88, -11.767], [-1.594, 5.404, -10.815], [0.062, 1.832, -10.713], [3.153, 1.924, -10.536], [-1.515, 3.798, -10.466], [1.46, 4.318, -10.365], [-0.027, 7.261, -10.37], [-3.123, 7.272, -10.212], [1.593, 1.03, -9.848], [1.425, 6.137, -9.811], [3.134, 3.62, -9.812], [0.002, 8.995, -9.726], [-1.559, 6.426, -9.709], [0.028, 3.442, -9.628], [3.112, 3.579, -7.918], [1.557, 0.95, -7.916], [1.507, 6.194, -7.886], [-0.019, 8.914, -7.852], [0.009, 3.515, -7.817], [-1.547, 6.174, -7.836], [-1.549, 7.986, -7.276], [1.513, 7.977, -7.262], [0.025, 0.036, -7.263], [3.056, 5.332, -7.24], [1.582, 2.682, -7.232], [-0.009, 5.31, -7.231], [-3.086, 5.324, -5.352], [-1.545, 7.993, -5.359], [-1.545, 2.662, -5.348], [-0.001, 5.324, -5.339], [0.009, 0.016, -5.36], [1.557, 2.667, -5.346], [-0.004, 8.886, -4.734], [1.544, 0.891, -4.72], [1.534, 6.217, -4.718], [-1.544, 6.215, -4.728], [3.085, 3.556, -4.715], [0.002, 3.547, -4.722], [0.0, 8.882, -2.831], [1.538, 0.888, -2.831], [1.538, 6.217, -2.831], [-1.538, 6.217, -2.831], [3.077, 3.553, -2.831], [0.0, 3.553, -2.831], [-1.538, 9.77, -2.204], [0.0, 1.776, -2.204], [0.0, 7.105, -2.204], [-3.077, 7.105, -2.204], [1.538, 4.441, -2.204], [-1.538, 4.441, -2.204], [-1.538, 9.77, -0.317], [0.0, 1.776, -0.317], [0.0, 7.105, -0.317], [-3.077, 7.105, -0.317], [1.538, 4.441, -0.317], [-1.538, 4.441, -0.317], [-3.077, 5.329, 0.307], [-1.538, 7.993, 0.307], [-1.538, 2.664, 0.307], [0.0, 5.329, 0.307], [0.0, 0.0, 0.307], [1.538, 2.664, 0.307], [-3.077, 5.329, 2.2], [-1.538, 7.993, 2.2], [-1.538, 2.664, 2.2], [0.0, 5.329, 2.2], [0.0, 0.0, 2.2], [1.538, 2.664, 2.2], [-1.538, 9.77, 2.831], [0.0, 1.776, 2.831], [0.0, 7.105, 2.831], [-3.077, 7.105, 2.831], [1.538, 4.441, 2.831], [-1.538, 4.441, 2.831], [-1.542, 9.762, 4.738], [-0.006, 1.771, 4.736], [-0.002, 7.109, 4.732], [-3.074, 7.106, 4.734], [1.542, 4.441, 4.734], [-1.534, 4.435, 4.73], [0.006, 8.891, 5.346], [1.525, 0.89, 5.355], [1.534, 6.224, 5.331], [-1.538, 6.207, 5.331], [3.073, 3.536, 5.355], [0.013, 3.547, 5.339], [1.578, 6.198, 7.247], [-1.535, 6.258, 7.249], [-0.04, 3.52, 7.26], [-0.043, 8.856, 7.27], [3.067, 3.604, 7.28], [-3.03, 8.852, 7.282], [-1.542, 2.668, 7.772], [-1.535, 7.985, 7.773], [0.01, 5.315, 7.811], [-3.08, 5.344, 7.844], [4.607, 2.673, 7.905], [1.541, 2.648, 7.906], [0.011, 5.321, 9.643], [-3.05, 5.307, 9.687], [4.586, 2.686, 9.738], [1.513, 2.677, 9.753], [0.69, 6.694, 10.173], [-1.512, 5.269, 10.194], [0.848, 4.058, 10.3], [-3.731, 6.742, 10.336], [3.063, 2.514, 10.41], [0.563, 1.445, 10.42], [-2.02, 8.162, 11.941], [-1.618, 2.959, 12.132], [1.57, 7.773, 12.216], [-3.235, 6.87, 12.576], [-0.082, 2.213, 12.757], [-1.122, 9.565, 12.785], [1.475, 6.169, 13.126], [0.126, 0.41, 13.455], [1.78, 2.348, 13.478], [-0.302, 6.347, 13.658], [-2.727, 6.939, 14.53], [-0.348, 2.997, 14.546], [-0.731, 8.919, 14.612], [1.722, 4.787, 14.538], [1.484, 3.047, 15.341], [-0.88, 7.074, 15.339], [-4.287, 7.748, 15.406], [-2.022, 3.684, 15.35], [3.288, 3.11, 16.165], [0.952, 7.168, 16.13], [1.251, 1.302, 16.185], [-1.036, 5.273, 16.103], [-1.16, 7.944, 17.179], [1.24, 3.901, 17.12], [-3.763, 7.133, 17.228], [-1.318, 3.055, 17.138], [3.038, 3.973, 17.957], [0.712, 7.986, 17.948], [-2.781, 8.7, 18.005], [-0.396, 4.614, 17.887], [0.182, 1.264, 18.912], [-2.013, 5.469, 18.585], [2.654, 2.302, 18.856], [0.58, 6.161, 18.665]]}, "structure_relaxed_in_r2scan": {"lattice_angstrom": [[4.615, 2.664, 0.0], [-4.615, 7.993, 0.0], [-2.067, -0.616, 34.038]], "species": ["O", "O", "O", "O", "Ir", "Ir", "Ir", "Ir", "O", "O", "Si", "O", "O", "O", "O", "O", "O", "O", "Si", "Si", "Si", "Si", "Si", "Si", "C", "C", "C", "C", "C", "C", "Si", "Si", "Si", "Si", "Si", "Si", "C", "C", "C", "C", "C", "C", "Si", "Si", "Si", "Si", "Si", "Si", "C", "C", "C", "C", "C", "C", "Si", "Si", "Si", "Si", "Si", "Si", "C", "C", "C", "C", "C", "C", "Si", "Si", "Si", "Si", "Si", "Si", "C", "C", "C", "C", "C", "C", "Si", "Si", "Si", "Si", "Si", "Si", "C", "C", "C", "C", "C", "C", "Si", "Si", "Si", "Si", "Si", "Si", "C", "C", "C", "C", "C", "C", "Si", "Si", "Si", "Si", "Si", "Si", "C", "C", "C", "C", "C", "C", "Si", "Si", "Si", "Si", "O", "O", "O", "O", "O", "O", "O", "O", "O", "Ir", "Ir", "Ir", "Ir", "O", "O", "O", "O", "O", "O", "O", "Ir", "Ir", "Ir", "Ir", "O", "O", "O", "O", "O", "O", "O", "O", "Ir", "Ir", "Ir", "Ir", "O", "O", "O", "O"], "cartesian_positions_angstrom": [[0.217, 2.924, -14.473], [2.29, 4.59, -14.425], [-0.016, 8.837, -14.418], [-2.14, 6.858, -14.142], [-0.098, 7.046, -13.793], [-1.409, 3.525, -13.714], [1.824, 2.907, -13.426], [-4.091, 7.758, -13.409], [-0.562, 5.225, -13.044], [1.716, 7.228, -12.926], [-1.978, 5.975, -12.568], [0.881, 1.468, -12.297], [3.428, 2.341, -12.216], [1.318, 4.042, -11.925], [-0.677, 7.42, -11.914], [-3.184, 6.892, -11.856], [-1.113, 2.896, -11.77], [-1.602, 5.413, -10.843], [0.048, 1.85, -10.703], [3.148, 1.922, -10.514], [-1.511, 3.816, -10.455], [1.463, 4.321, -10.366], [-0.018, 7.266, -10.38], [-3.125, 7.281, -10.229], [1.581, 1.037, -9.852], [1.427, 6.14, -9.816], [3.128, 3.62, -9.806], [0.006, 8.998, -9.732], [-1.56, 6.436, -9.724], [0.028, 3.458, -9.623], [3.109, 3.577, -7.909], [1.555, 0.944, -7.91], [1.508, 6.194, -7.888], [-0.014, 8.915, -7.855], [0.01, 3.519, -7.81], [-1.544, 6.176, -7.845], [-1.544, 7.989, -7.278], [1.516, 7.977, -7.267], [0.022, 0.033, -7.258], [3.058, 5.332, -7.237], [1.579, 2.678, -7.229], [-0.009, 5.312, -7.231], [-3.084, 5.323, -5.356], [-1.544, 7.993, -5.361], [-1.547, 2.662, -5.346], [-0.001, 5.326, -5.341], [0.007, 0.014, -5.357], [1.556, 2.665, -5.344], [-0.003, 8.885, -4.736], [1.543, 0.889, -4.721], [1.535, 6.218, -4.718], [-1.544, 6.216, -4.73], [3.083, 3.555, -4.716], [0.002, 3.548, -4.724], [0.0, 8.882, -2.831], [1.538, 0.888, -2.831], [1.538, 6.217, -2.831], [-1.538, 6.217, -2.831], [3.077, 3.553, -2.831], [0.0, 3.553, -2.831], [-1.538, 9.77, -2.204], [0.0, 1.776, -2.204], [0.0, 7.105, -2.204], [-3.077, 7.105, -2.204], [1.538, 4.441, -2.204], [-1.538, 4.441, -2.204], [-1.538, 9.77, -0.317], [0.0, 1.776, -0.317], [0.0, 7.105, -0.317], [-3.077, 7.105, -0.317], [1.538, 4.441, -0.317], [-1.538, 4.441, -0.317], [-3.077, 5.329, 0.307], [-1.538, 7.993, 0.307], [-1.538, 2.664, 0.307], [0.0, 5.329, 0.307], [0.0, 0.0, 0.307], [1.538, 2.664, 0.307], [-3.077, 5.329, 2.2], [-1.538, 7.993, 2.2], [-1.538, 2.664, 2.2], [0.0, 5.329, 2.2], [0.0, 0.0, 2.2], [1.538, 2.664, 2.2], [-1.538, 9.77, 2.831], [0.0, 1.776, 2.831], [0.0, 7.105, 2.831], [-3.077, 7.105, 2.831], [1.538, 4.441, 2.831], [-1.538, 4.441, 2.831], [-1.54, 9.759, 4.73], [-0.005, 1.766, 4.726], [-0.001, 7.104, 4.726], [-3.074, 7.1, 4.727], [1.543, 4.441, 4.725], [-1.53, 4.436, 4.721], [0.005, 8.884, 5.35], [1.527, 0.882, 5.352], [1.541, 6.225, 5.33], [-1.537, 6.206, 5.336], [3.072, 3.534, 5.353], [0.015, 3.54, 5.333], [1.56, 6.214, 7.234], [-1.534, 6.223, 7.244], [-0.014, 3.525, 7.236], [-0.017, 8.859, 7.263], [3.068, 3.574, 7.264], [-3.053, 8.854, 7.264], [-1.538, 2.663, 7.731], [-1.536, 7.979, 7.739], [0.021, 5.303, 7.806], [-3.08, 5.34, 7.874], [4.603, 2.666, 7.91], [1.545, 2.635, 7.907], [0.024, 5.298, 9.623], [-3.043, 5.288, 9.729], [4.58, 2.684, 9.734], [1.51, 2.661, 9.745], [0.688, 6.663, 10.173], [-1.488, 5.24, 10.166], [0.853, 4.038, 10.289], [-3.726, 6.76, 10.336], [3.058, 2.486, 10.426], [0.558, 1.437, 10.426], [-1.883, 8.096, 11.868], [-1.691, 2.892, 12.034], [1.643, 7.839, 12.02], [-3.228, 6.928, 12.524], [-0.095, 2.283, 12.685], [-1.168, 9.59, 12.679], [1.452, 6.297, 13.023], [0.112, 0.454, 13.343], [1.777, 2.484, 13.382], [-0.322, 6.493, 13.539], [-2.726, 7.046, 14.445], [-0.35, 3.153, 14.425], [-0.729, 8.988, 14.522], [1.68, 4.91, 14.474], [1.478, 3.154, 15.244], [-0.87, 7.135, 15.253], [-4.3, 7.833, 15.316], [-2.027, 3.754, 15.263], [3.282, 3.22, 16.077], [0.962, 7.242, 16.059], [1.245, 1.393, 16.085], [-1.022, 5.343, 16.019], [-1.161, 8.027, 17.098], [1.232, 4.0, 17.033], [-3.786, 7.224, 17.142], [-1.323, 3.15, 17.062], [3.032, 4.069, 17.865], [0.693, 8.065, 17.856], [-2.788, 8.791, 17.9], [-0.409, 4.697, 17.809], [0.169, 1.363, 18.796], [-2.033, 5.548, 18.492], [2.633, 2.39, 18.754], [0.578, 6.237, 18.557]]}}], "notes_on_the_results": {"notes": ["the relaxation of cell 1 stopped before it had settled, so those values aren't a fully relaxed interface's", "in all of its cells the two crystals have mixed, so the interface isn't abrupt: the barrier there is that of the mixed layer found, and not of the contact's own crystal and face, and the interface energy includes the heat of that reaction, as far as this thin cell and short search let it go", "the search could add or remove atoms at the chemical potentials given, as if from a reservoir, and the interface energy includes what that gained; had the two crystals been their only source, with pure elements left over, the same cells would give −1.31 J/m², or less if those elements reacted in turn"]}, "run_times": ["structure search with the learned potential PET-MAD, 3 runs (158 to 203 atoms): 882 to 1,218 s each on 16 vCPUs (AMD EPYC).", "r²SCAN relaxation in our DFT code, 2 runs (158 to 203 atoms): 311 to 936 s each on 16 vCPUs (AMD EPYC).", "r²SCAN single point in our DFT code (203 atoms): 1,811 s on 16 vCPUs (Intel Xeon).", "r²SCAN single point in our DFT code (158 atoms): 190 s on 16 vCPUs (AMD EPYC)."]}